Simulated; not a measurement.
{"formula": "C8H20ClCrNO3", "space_group": "C2", "property": "relaxed structure and formation energy", "method": {"name": "r²SCAN+rVV10", "program": "dft", "known_error": "On molecular and organic crystals with hydrogen in our tests, none with a Hubbard U, it put 14 formation energies 0.1 eV per atom below their measured enthalpies, and made volumes 5% too small, on average. Its competing phases and elements may have used any of our builds. Put on one zero, their energies agreed within 0.13 meV per atom in nine of ten, but about one magnetic run in fifty ended in another state."}, "notes": ["The hull is built from a list of measured and predicted phases of these elements, in the same method. Most of those were relaxed by a learned potential and then loosely by DFT, which in a few left the potential's cell as it was.", "In our tests the cohesive energies of 22 transition metals missed by 0.4 eV per atom on average, and a compound carries its elements' errors in proportion.", "The formation energy leaves out zero-point energy, which matters with so much hydrogen.", "The cohesive energy is relative to free atoms, and not to free molecules.", "An organic compound can lie far above the hull and still keep, since its bonds change only over high barriers.", "The groups are judged by their atoms' distances, and leave out bonds to metals.", "A label such as N1 counts that element's sites, in the structure's order.", "Our list of phases has no other structure of this formula, so none was compared.", "In a crystal of molecules, the gap in r²SCAN+rVV10 was typically 35 to 45% narrower than by G₀W₀ in our tests."], "structure": {"cell": {"a": 11.32, "b": 7.731, "c": 13.96, "beta": 112.09}, "sites": [["N", "2a", 0, 0.0021, 0], ["N", "2b", 0, 0.4389, 0.5], ["H", "4c", 0.015, 0.7525, 0.3299], ["H", "4c", 0.0206, 0.0985, 0.4228], ["H", "4c", 0.0225, 0.0514, 0.2131], ["H", "4c", 0.0418, 0.8102, 0.9111], ["H", "4c", 0.058, 0.258, 0.3469], ["H", "4c", 0.0645, 0.4623, 0.6616], ["H", "4c", 0.0805, 0.7754, 0.4655], ["H", "4c", 0.076, 0.1841, 0.9277], ["H", "4c", 0.1115, 0.797, 0.0852], ["H", "4c", 0.1321, 0.8793, 0.2561], ["H", "4c", 0.128, 0.6155, 0.6009], ["H", "4c", 0.1197, 0.2146, 0.0616], ["H", "4c", 0.1448, 0.6216, 0.4029], ["H", "4c", 0.1422, 0.2631, 0.5839], ["H", "4c", 0.1743, 0.0643, 0.2031], ["H", "4c", 0.1794, 0.1329, 0.4354], ["H", "4c", 0.1892, 0.4162, 0.5112], ["H", "4c", 0.2234, 0.9248, 0.9638], ["H", "4c", 0.1991, 0.6188, 0.985], ["H", "4c", 0.2258, 0.4687, 0.9011], ["Cr", "4c", 0.2345, 0.972, 0.7487], ["C", "4c", 0.0415, 0.8856, 0.0941], ["C", "4c", 0.0405, 0.5509, 0.5963], ["C", "4c", 0.0576, 0.6822, 0.4024], ["C", "4c", 0.0952, 0.9786, 0.1968], ["C", "4c", 0.0892, 0.1974, 0.4228], ["C", "4c", 0.1089, 0.1181, 0.002], ["C", "4c", 0.1137, 0.3272, 0.509], ["C", "4c", 0.233, 0.0242, 0.0216], ["O", "4c", 0.1817, 0.8178, 0.7978], ["O", "4c", 0.1871, 0.1558, 0.773], ["O", "4c", 0.1937, 0.9446, 0.6268], ["Cl", "4c", 0.0581, 0.4677, 0.1794]], "relaxed_in": "r²SCAN+rVV10", "before_relaxation": {"source": "a measured one from the Crystallography Open Database", "space_group": "C2", "cell": {"a": 11.944, "b": 7.954, "c": 14.482, "beta": 114.15}, "sites": [["N", "2a", 0, 0, 0], ["N", "2b", 0, 0.4419, 0.5], ["H", "4c", 0.0179, 0.7407, 0.3414], ["H", "4c", 0.0194, 0.1321, 0.4232], ["H", "4c", 0.0201, 0.0501, 0.1951], ["H", "4c", 0.037, 0.822, 0.9149], ["H", "4c", 0.0572, 0.265, 0.3613], ["H", "4c", 0.0638, 0.478, 0.6535], ["H", "4c", 0.071, 0.7539, 0.4597], ["H", "4c", 0.0819, 0.1793, 0.9478], ["H", "4c", 0.0968, 0.8087, 0.0919], ["H", "4c", 0.1027, 0.8942, 0.2459], ["H", "4c", 0.1162, 0.6104, 0.6016], ["H", "4c", 0.1206, 0.1913, 0.0647], ["H", "4c", 0.1242, 0.6208, 0.4085], ["H", "4c", 0.1378, 0.2735, 0.5725], ["H", "4c", 0.1539, 0.0395, 0.2011], ["H", "4c", 0.1562, 0.1442, 0.4367], ["H", "4c", 0.1745, 0.4066, 0.5103], ["H", "4c", 0.2121, 0.9484, 0.9721], ["H", "4c", 0.2134, 0.6043, 0.9675], ["H", "4c", 0.2491, 0.4602, 0.9108], ["Cr", "4c", 0.2455, 0.9756, 0.7484], ["C", "4c", 0.0346, 0.8871, 0.0918], ["C", "4c", 0.0425, 0.5509, 0.595], ["C", "4c", 0.0513, 0.6782, 0.4035], ["C", "4c", 0.0821, 0.9758, 0.1926], ["C", "4c", 0.0831, 0.2072, 0.4249], ["C", "4c", 0.1058, 0.1136, 0.0094], ["C", "4c", 0.1088, 0.3333, 0.5086], ["C", "4c", 0.2248, 0.0234, 0.0275], ["O", "4c", 0.1941, 0.8286, 0.7963], ["O", "4c", 0.2026, 0.1582, 0.7713], ["O", "4c", 0.2033, 0.9473, 0.6291], ["Cl", "4c", 0.0555, 0.4682, 0.1788]]}}, "values": {"formation_energy_eV_per_atom": -0.409, "energy_above_hull_meV_per_atom": 167, "cohesive_energy_eV_per_atom": 4.14, "band_gap_eV": 3.33, "gap_is_direct": false, "least_direct_gap_eV": 3.35, "density_g_per_cm3": 1.56, "volume_Å3_per_atom": 8.32, "magnetic_order": "none", "covalent_groups_of_non_metals_per_formula_unit": {"C8H20N": 1}, "dimensions_of_bonding": 0, "is_polar": true, "nearest_neighbours_Å": {"H–C": 1.09, "N–C": 1.51, "Cr–O": 1.6, "Cr–Cl": 2.18}, "neighbours": {"N1 and N2": "4 C at 1.51 to 1.52 Å", "H1, H2, H3, H4, H5, H6, H7, H8, H9, H10, H11, H12, H13, H14, H15, H16, H17, H18, H19 and H20": "1 C at 1.09 Å", "Cr": "3 O at 1.60 Å and 1 Cl at 2.18 Å [CrO₃Cl tetrahedron]", "C1, C2, C6 and C7": "2 H at 1.09 Å (108° apart), 1 C at 1.51 Å and 1 N at 1.51 to 1.52 Å (C–C–N 114 to 115°)", "C3, C4, C5 and C8": "3 H at 1.09 Å and 1 C at 1.51 Å", "O1, O2 and O3": "1 Cr at 1.60 Å", "Cl": "1 Cr at 2.18 Å"}, "lowest_mixture_of_other_formulas": [{"formula": "CH4", "space_group": "I-43m", "share_of_atoms": 0.478, "formation_energy_eV_per_atom": -0.258, "structure_is_from": "the Materials Project"}, {"formula": "Cr(OH)3", "space_group": "R-3", "share_of_atoms": 0.206, "formation_energy_eV_per_atom": -1.597, "structure_is_by_analogy": true}, {"formula": "NH4Cl", "space_group": "P-43m", "share_of_atoms": 0.176, "formation_energy_eV_per_atom": -0.706, "structure_is_from": "the Materials Project"}, {"formula": "C", "share_of_atoms": 0.14}], "energy_above_that_mixture_meV_per_atom": 167}, "measured": ["Measured at an unlisted temperature: a = 11.944 Å, b = 7.954 Å, c = 14.482 Å and β = 114.15° (Sun et al., Inorganic chemistry, 2016; COD 4349121). The relaxed volume is 9.8% smaller. In the measured cell, the relaxed fractional coordinates put every atom but H within 0.20 Å of its measured place, and every H within 0.39 Å. A measured place of H is often rough, above all where it was found with X-rays, which hardly see H and put it too near the atom that it is bonded to.", "Measured: volume 9.23 Å³/atom (296 K, diffraction)."], "notes_on_the_results": {"notes": ["DFT reaches this structure both by itself and after a learned potential has taken the relaxation's first steps. No distortion of lower symmetry was looked for, except any that an order of spins or orbitals brings, so the crystal may be unstable against one.", "Its volume ends 10% smaller than in the measured structure from which it began. The calculation leaves out thermal and zero-point expansion.", "The strongest bonds, judged by their lengths, form separate C₈H₂₀N and CrClO₃ groups, and the shortest contact between those is H–H at 2.18 Å. That joins two of one kind of part, and not parts of different kinds. Between atoms other than H it is C–O at 3.25 Å.", "The formation energy is relative to N₂ molecules, H₂ molecules, antiferromagnetic bcc Cr, graphite, O₂ molecules and Cl₂ molecules.", "No moments survive from a start with parallel spins.", "The band gap is indirect, from Γ to the zone-boundary point k = (1, 0, 0). The least direct gap lies at the zone-boundary point k = (1, 0, 0). Here k is in the reciprocal axes of the conventional cell."]}, "run_times": {"relaxation_and_ground_state": ["The learned potential PET-OMat, first guess at the structure, which DFT may not use (68 atoms): 37 s on 4 vCPUs (Intel Xeon).", "r²SCAN+rVV10 single point, 2 runs (68 atoms, 15 k-points, spin-polarised): 20 to 23 s each on 16 vCPUs (AMD EPYC).", "r²SCAN+rVV10 relaxation, 5 runs (68 atoms): from 16 s (24 k-points, 2 steps) to 46 s (15 k-points, 7 steps) on 16 vCPUs, summing to 2.4 min.", "r²SCAN+rVV10 single point with band energies, 2 runs (68 atoms, 24 k-points): 21 s (bands at 10 k-points) and 31 s (bands at 50 k-points) on 16 vCPUs.", "Together these used 67 vCPU-minutes."]}}